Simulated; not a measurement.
{"formula": "Sr2RuO4", "space_group": "I4/mmm", "property": "lattice thermal conductivity", "of": {"temperature_K": 300}, "method": {"name": "harmonic phonons by finite displacements in r²SCAN", "program": "Our DFT code for the forces and phonopy 4.13 for the interpolation, with our own scripts for the force constants and sums", "known_error": "In our tests of r²SCAN, 11 of 136 crystals with a measured structure had an imaginary mode, and in 7 crystals whose lowest mode was at 20i to 73i cm⁻¹, VASP's lay within 9 cm⁻¹ of it."}, "notes": ["The electrons are smeared by 0.15 eV, which weakens any anomaly that comes from the Fermi surface.", "The k-points can move a metal's low modes far: in our tests a denser mesh raised one by half in one metal, and made a large imaginary one real in another.", "The spectrum is that of this magnetic state, and weak moments that the real metal lacks could hide an instability.", "Wavevectors q are in the reciprocal axes of the conventional cell.", "The remaining notes are on the crystal's structure and ground state.", "Without a U, r²SCAN can turn an insulating oxide or halide with moments into a metal.", "r²SCAN can give a metal moments that are too large, or that the real one lacks, and can choose the wrong order."], "caution": "Some of these results are doubtful; see the notes after them.", "values": {"conductivity_W_per_m_K": null}, "structure": {"cell": {"a": 3.89, "c": 12.691}, "sites": [["Sr", "4e", 0, 0, 0.3538], ["Ru", "2a", 0, 0, 0], ["O", "4c", 0, 0.5, 0], ["O", "4e", 0, 0, 0.1618]], "relaxed_in": "r²SCAN", "starting_structure": "a measured one from the Crystallography Open Database"}, "ground_state": {"method": "r²SCAN", "program": "our DFT code", "energy_above_hull_meV_per_atom": 0, "magnetic_order": "ferromagnetic", "kind_of_order_is_decided_in_this_method": false}, "notes_on_the_results": {"notes": ["No conductivity was calculated, since the Boltzmann equation needs every phonon to be real.", "There are imaginary modes at 1 of the 4 wavevectors that were calculated. The lowest calculated mode is 124i cm⁻¹ at q = (1/2, 1/2, 0). It has 100% of its kinetic energy on O, and moves the atoms mostly perpendicular to c. O moves furthest. So in r²SCAN the crystal would distort at 0 K, but that functional can invent such a mode in a magnetic metal. In our test it gave a stable ferromagnet (hcp Co) a mode of about 250i cm⁻¹ in two codes, where PBEsol has a real one at 266 cm⁻¹.", "The remaining notes are on the crystal's structure and ground state.", "The magnetic order is undecided, since the lowest states are too close to rank with confidence.", "The Ru ions lie on a symmetry axis and, by a rough count from the net moment, may have their d level partly filled, and no run started from a Jahn–Teller distortion that alternates from ion to ion. So r²SCAN could have missed a gap that needs such a distortion, or an order of the orbitals or charges.", "The ground state leaves out spin–orbit coupling, which is strong on Ru, and can change or remove the moments, and with them the order and any gap."]}, "run_times": {"this_property": ["Our DFT code, r²SCAN single point (7 atoms, 1,024 k-points, spin-polarised): 35 s on 4 vCPUs (AMD EPYC).", "Our DFT code, r²SCAN single point, 24 runs (spin-polarised): from 47 s (7 atoms, 1,024 k-points) to 4.0 min (14 atoms, 512 k-points) on 16 vCPUs, summing to 53 min.", "phonopy, phonon spectrum and thermal properties from given force constants (7 atoms): 1 s on 4 vCPUs (AMD EPYC).", "phonopy, phonon density of states from given force constants (7 atoms): 1 s on 4 vCPUs (AMD EPYC).", "Together these used 14 vCPU-hours."]}}